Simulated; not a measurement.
{"formula": "Ba3Sb2Se7", "space_group": "C2/c", "property": "relaxed structure and formation energy", "method": {"name": "r²SCAN+rVV10", "program": "dft"}, "notes": ["A learned potential took the relaxation's first steps, and DFT finished it. No distortion of lower symmetry was looked for, except any that an order of spins or orbitals brings, so the crystal may be unstable against one.", "The values with spin–orbit coupling rest on a further run, with no atom moved. All the others leave it out.", "The hull is built from a list of measured and predicted phases of these elements, in the same method. Most of those were relaxed by a learned potential and then loosely by DFT, which in a few left the potential's cell as it was.", "A label such as Ba1 counts that element's sites, in the structure's order.", "The formation energy is relative to bcc Ba, rhombohedral Sb and trigonal Se.", "Our list of phases has no other structure of this formula, so none was compared.", "The gap in r²SCAN+rVV10 is typically 20 to 30% too narrow, by our tests."], "values": {"formation_energy_eV_per_atom": -1.381, "energy_above_hull_meV_per_atom": 0, "cohesive_energy_eV_per_atom": 3.98, "band_gap_eV": 1.45, "gap_is_direct": false, "least_direct_gap_eV": 1.48, "density_g_per_cm3": 5.21, "volume_Å3_per_atom": 32.1, "magnetic_order": "none", "formation_energy_with_spin_orbit_eV_per_atom": -1.379, "band_gap_with_spin_orbit_eV": 1.42, "least_direct_gap_with_spin_orbit_eV": 1.43, "dimensions_of_bonding": 3, "is_polar": false, "nearest_neighbours_Å": {"Se–Se": 2.37, "Sb–Se": 2.54, "Ba–Se": 3.27}, "neighbours": {"Ba1 and Ba2": "8 Se at 3.27 to 3.46 Å", "Ba3": "9 Se at 3.31 to 3.52 Å", "Sb1 and Sb2": "4 Se (3 at 2.54 to 2.69 and 1 at 3.30 to 3.31 Å) [SbSe₃ trigonal pyramid; more Se from 3.55 Å]", "Se1": "1 Se at 2.37 Å and 4 Ba at 3.27 to 3.36 Å", "Se2": "1 Sb at 2.54 Å and 3 Ba (1 at 3.34, 1 at 3.35 and 1 at 3.36 Å)", "Se3 and Se4": "2 Sb (1 at 2.65 to 2.66 and 1 at 3.30 to 3.31 Å) and 4 Ba at 3.29 to 3.52 Å", "Se5": "1 Se at 2.37 Å, 1 Sb at 2.69 Å (Se–Se–Sb 106°) and 2 Ba at 3.43 and 3.45 Å", "Se6 and Se7": "1 Sb at 2.57 Å and 4 Ba at 3.28 to 3.41 Å"}, "lowest_mixture_of_other_formulas": [{"formula": "Ba4Sb4Se11", "space_group": "Pnnm", "share_of_atoms": 0.792, "formation_energy_eV_per_atom": -1.224, "structure_is_from": "the Materials Project"}, {"formula": "BaSe", "space_group": "Fm-3m", "share_of_atoms": 0.125, "formation_energy_eV_per_atom": -2.395, "structure_is_from": "the Materials Project"}, {"formula": "BaSe3", "space_group": "P-42_1m", "share_of_atoms": 0.083, "formation_energy_eV_per_atom": -1.266, "structure_is_from": "the Materials Project"}], "energy_above_that_mixture_meV_per_atom": -7}, "structure": {"cell": {"a": 18.955, "b": 12.715, "c": 13.597, "beta": 109.9}, "sites": [["Ba", "8f", 0.099, 0.0055, 0.1721], ["Ba", "8f", 0.1038, 0.4969, 0.174], ["Ba", "8f", 0.1323, 0.2523, 0.4442], ["Sb", "8f", 0.0848, 0.2723, 0.9037], ["Sb", "8f", 0.2341, 0.0281, 0.9916], ["Se", "8f", 0.051, 0.253, 0.1823], ["Se", "8f", 0.0547, 0.2501, 0.632], ["Se", "8f", 0.0812, 0.4801, 0.9109], ["Se", "8f", 0.0852, 0.012, 0.9137], ["Se", "8f", 0.15, 0.2511, 0.1123], ["Se", "8f", 0.2466, 0.1045, 0.6389], ["Se", "8f", 0.2491, 0.1064, 0.3593]], "relaxed_in": "r²SCAN+rVV10", "before_relaxation": {"source": "a calculated one from the Materials Project", "space_group": "C2/c", "cell": {"a": 19.301, "b": 12.934, "c": 13.88, "beta": 109.84}, "sites": [["Ba", "8f", 0.0991, 0.0053, 0.1725], ["Ba", "8f", 0.1046, 0.4973, 0.1749], ["Ba", "8f", 0.1325, 0.2527, 0.4444], ["Sb", "8f", 0.0841, 0.2748, 0.9048], ["Sb", "8f", 0.2323, 0.0272, 0.9907], ["Se", "8f", 0.0512, 0.2532, 0.1829], ["Se", "8f", 0.0543, 0.2503, 0.6314], ["Se", "8f", 0.0805, 0.4801, 0.9112], ["Se", "8f", 0.0852, 0.0103, 0.9143], ["Se", "8f", 0.1496, 0.2512, 0.1122], ["Se", "8f", 0.2464, 0.1039, 0.638], ["Se", "8f", 0.2485, 0.106, 0.3597]]}}, "notes_on_the_results": {"notes": ["Through their 8 Se, Ba1 and Ba2 each share faces with 2 Ba, edges with 5 Ba and 4 Sb, and corners with 5 Ba and 2 Sb. Through its 9 Se, Ba3 shares faces with 5 Ba and 2 Sb, edges with 3 Ba, and corners with 4 Ba and 3 Sb. Through its 4 Se, Sb1 shares edges with 4 Ba, and corners with 5 Ba and 2 Sb (Sb–Se–Sb 86 to 87°). Through its 4 Se, Sb2 shares faces with 2 Ba, edges with 4 Ba, and corners with 2 Ba and 2 Sb (Sb–Se–Sb 86 to 87°).", "The relaxed crystal is itself among the listed phases, one from the Materials Project, and the Materials Project or the COD lists a sample in its space group.", "No moments survive from a start with parallel spins.", "The band gap is indirect, from the zone-boundary point k = (0, 0, 0.5) to a point near k = (0.27, 0, −0.31). At their nearest, the two edges' k-points lie 0.16 Å⁻¹ apart. The least direct gap lies at a point near k = (0.24, 0, −0.37). Here k is in the reciprocal axes of the conventional cell."], "on_the_method": {"known_error": "On compounds with a large volume per atom in our tests, it missed measured formation enthalpies by 0.06 eV per atom and volumes by 1.7% on average. Its competing phases and elements may have used any of our builds. Put on one zero, their energies agreed within 0.13 meV per atom in nine of ten, but about one magnetic run in fifty ended in another state."}}, "run_times": {"relaxation_and_ground_state": ["The learned potential PET-MAD, first guess at the structure, which DFT may not use (48 atoms): 15 s on 4 vCPUs (AMD EPYC).", "r²SCAN+rVV10 single point, 3 runs (48 atoms): from 20 s (9 k-points) to 33 s (30 k-points) on 16 vCPUs (AMD EPYC), summing to 86 s.", "r²SCAN+rVV10 relaxation (48 atoms, 9 k-points, 8 steps): 40 s on 16 vCPUs (AMD EPYC).", "r²SCAN+rVV10 single point with band energies, 3 runs (48 atoms, 9 k-points): from 44 s (bands at 26 k-points) to 1.8 min (bands at 51 k-points) on 16 vCPUs (AMD EPYC), summing to 3.3 min.", "r²SCAN+rVV10+SOC single point with band energies (48 atoms, 9 k-points, bands at 13 k-points): 2.2 min on 16 vCPUs (AMD EPYC).", "Together these used 2.1 vCPU-hours."]}}